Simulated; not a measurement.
{"formula": "Cu2InAlSeS3", "space_group": "P1", "property": "second-order optical susceptibility", "method": {"name": "r²SCAN perturbation theory to third order, for the electrons at low frequency with the ions held", "program": "The DFT code, with our own scripts for the figures over directions", "known_error": "In our tests on CdTe, ZnGeP₂, GaAs and ZnO, whose gaps in r²SCAN are under 1.5 eV, the largest entries were 1.2, 1.2, 1.35 and 3.2 times those measured with infrared light (ZnO's by Zu et al., arXiv:2304.14532), and a smaller entry was far rougher."}, "notes": ["The response has local fields but no excitons, and keeps r²SCAN's own gap, which is about 1.0 eV on its k-mesh, though a mesh can miss the band edges.", "d is half of χ⁽²⁾, in Voigt's notation with x along a, y along b and z normal to both. Symmetry, and Kleinman's at low frequency, gives the entries that aren't listed, and all change sign in the inverted crystal.", "A powder's d is Kurtz and Perry's root mean square over orientations, which ignores phase matching. The largest d is a size, without its sign.", "Copper's filled 3d levels lie too high in r²SCAN, which often makes the gap far too narrow, so the electrons' response may be several times too large.", "The remaining notes are on the crystal's structure and ground state.", "r²SCAN puts Cu's and Ag's filled d levels too high, so such a compound's gap is typically 0.6 to 1.1 eV too narrow, and can close."], "structure": {"cell": {"a": 5.475, "b": 5.48, "c": 6.693, "alpha": 113.85, "beta": 114.16, "gamma": 90.2}, "sites": [["Cu", "1a", 0, 0, 0], ["Cu", "1a", 0.2052, 0.7333, 0.4714], ["In", "1a", 0.7319, 0.26, 0.4843], ["Al", "1a", 0.4743, 0.516, 0.9921], ["Se", "1a", 0.5916, 0.1204, 0.7517], ["S", "1a", 0.1283, 0.6495, 0.753], ["S", "1a", 0.3371, 0.392, 0.2228], ["S", "1a", 0.8527, 0.8568, 0.2224]], "relaxed_in": "r²SCAN", "starting_structure": "a calculated one from the Open Quantum Materials Database"}, "values": {"powder_d_pm_per_V": 19.7, "largest_d_with_pump_and_harmonic_polarised_alike_pm_per_V": 43.5, "light_polarised_for_that_d": "at θ = 53° from z and φ = 91° from x", "d_pm_per_V": {"d32": -22.8, "d22": -14.2, "d31": 12.4, "d23": -10.0, "d33": -5.96, "d16": -5.16, "d11": -2.72, "d14": 1.44, "d13": -1.37, "d12": -0.28}, "refractive_indices_for_light_polarised": {"at θ = 36° from z and φ = −33° from x": 2.679, "at θ = 82° from z and φ = −135° from x": 2.697, "at θ = 55° from z and φ = 129° from x": 2.72}, "miller_ratio_pm_per_V": 0.08}, "ground_state": {"method": "r²SCAN", "program": "dft", "energy_above_hull_meV_per_atom": 25, "magnetic_order": "none"}, "notes_on_the_results": {"notes": ["Miller's ratio is the powder's d over the cube of the mean linear susceptibility. The run bounds its own numerical error at 0.01 pm/V in an entry of d."]}, "run_times": {"this_property": ["r²SCAN DFPT Raman tensors and χ⁽²⁾ with their ground state (8 atoms, 100 k-points, 800-point k-mesh for the density and further k-points of its own for the field's response): 19 min on 16 vCPUs (AMD EPYC)."]}}